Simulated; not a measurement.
{"formula": "Y4SbTeSe2", "space_group": "P2/m", "property": "plasma frequency and Fermi velocity", "method": {"name": "r²SCAN+rVV10", "program": "The DFT code and BoltzTraP2 26.3.1", "known_error": "In our tests on 28 metals, its plasma frequencies missed the measured ones by 13% in the median and were mostly too high, most of all in the magnets Fe and FeSn, at 1.7 and 2.6 times the measured."}, "notes": ["BoltzTraP2 interpolated the bands from 2006 irreducible k-points. The sums over the Fermi surface are at 300 K, without spin–orbit coupling. The plasma frequency is Drude's, unscreened. All electrons are taken to have one mean free path λ, which isn't calculated. Correlations that make electrons heavier are left out."], "structure": {"cell": {"a": 7.277, "b": 4.198, "c": 7.315, "beta": 109.37}, "sites": [["Y", "2m", 0.2344, 0, 0.7243], ["Y", "2n", 0.2494, 0.5, 0.269], ["Sb", "1a", 0, 0, 0], ["Te", "1e", 0.5, 0.5, 0], ["Se", "1f", 0, 0.5, 0.5], ["Se", "1g", 0.5, 0, 0.5]], "relaxed_in": "r²SCAN+rVV10", "starting_structure": "a calculated one from the Alexandria database"}, "values": {"plasma_frequency_eV": 3.69, "rms_fermi_velocity_1e5_m_per_s": 5.95, "resistivity_times_mean_free_path_1e-16_ohm_m2": 22.8, "lowest_plasma_frequency_eV": 3.29, "highest_plasma_frequency_eV": 3.89, "resistivity_times_mean_free_path_along_best_axis_1e-16_ohm_m2": 20.7, "resistivity_times_mean_free_path_along_worst_axis_1e-16_ohm_m2": 28.5}, "ground_state": {"method": "r²SCAN+rVV10", "program": "dft", "energy_above_hull_meV_per_atom": 23, "magnetic_order": "none"}, "notes_on_the_results": {"notes": ["The plasma frequency is 3.89 eV along b, 3.87 at 8° from a and 3.29 at 8° from the normal to the ab plane, with a root mean square of 3.69. On their own k-mesh, these sums have 0.39 states per eV and atom at the Fermi level.", "The resistivity times λ is 20.7 × 10⁻¹⁶ Ω m² along b, 20.8 at 10° from a and 28.5 at 10° from the normal to the ab plane, with a harmonic mean of 22.8."]}, "run_times": {"this_property": ["r²SCAN+rVV10 single point with band energies, 7 runs (8 atoms, 240 k-points): from 6 s (bands at 104 k-points) to 38 s (bands at 2,006 k-points) on 16 vCPUs (AMD EPYC), summing to 1.9 min.", "BoltzTraP2, band interpolation and Boltzmann transport, 4 runs (8 atoms, 4 bands): from 4 s (104 irreducible k-points) to 24 s (2,006 irreducible k-points) on 4 vCPUs (AMD EPYC), summing to 37 s.", "Together these used 34 vCPU-minutes."]}}